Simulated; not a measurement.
{"formula": "C6H6AgClO4", "space_group": "Cmcm", "property": "orbital make-up of the electronic states", "method": {"name": "r²SCAN+rVV10, with Löwdin's projections of the states", "program": "our DFT code", "known_error": "In our tests on 61 crystals, our DFT code and VASP agreed within 0.05 eV on a centre and 1 point on a share nine times in ten, but another choice of orbitals often changes a share by 10 to 60% of itself, and typically moves a centre by 0.1 eV, or by 0.3 for an early metal's d and 0.7 for a metal's p."}, "notes": ["Our DFT code projects the states on free atoms' orbitals, made orthogonal by Löwdin's method, and our own script averages over energy, so counts and shares are approximate.", "A shell's centre is the mean energy of the middle 80% of its filled states, over all its element's atoms, and its marks are the means around their 10% and 90% points. Its count includes its share of the bonds, so a formally empty shell has one too.", "What a shell has below the lowest energy that is counted, as in the 2s bands of N, O and F, is left out, so its count can be short.", "Energies are from the valence-band top, and states are counted down to −12 eV. A shell may have gaps between its marks, so its centre is a mean and needn't be a level. Weight in a distant band can pull a mark far out, and the centre too.", "The shares of the highest filled and the lowest empty state are means over any states that are degenerate with them. Those within 0.3 eV can differ, since a flatter band nearby can outweigh that state.", "The rest of the states lies in shells that aren't named, such as most elements' outer s, or in no orbital, as between the atoms. Most metals' empty p shells aren't projected on, so their neighbours' counts and shares take in part of that weight.", "The remaining notes are on the crystal's structure and ground state.", "r²SCAN+rVV10 puts Cu's and Ag's filled d levels too high, so such a compound's gap is typically 0.6 to 1.1 eV too narrow, and can close."], "values": {"filled_shells": {"Ag 4d": {"electrons_per_atom": 9.9, "centre_eV": -1.82, "lower_mark_eV": -3.0, "upper_mark_eV": -0.7}, "H 1s": {"electrons_per_atom": 0.7, "centre_eV": -5.4, "lower_mark_eV": -9.5, "upper_mark_eV": -2.6}, "C 2p": {"electrons_per_atom": 2.9, "centre_eV": -4.31, "lower_mark_eV": -9.0, "upper_mark_eV": -0.7}, "O 2p": {"electrons_per_atom": 4.7, "centre_eV": -3.72, "lower_mark_eV": -8.3, "upper_mark_eV": -1.1}, "Cl 3p": {"electrons_per_atom": 1.4, "centre_eV": -8.25, "lower_mark_eV": -8.3, "upper_mark_eV": -6.4}}, "shares_within_0.3_eV_of_the_valence_band_top_percent": {"C 2p": 58, "Ag 4d": 28, "O 2p": 12, "the rest": 2}, "shares_within_0.3_eV_of_the_conduction_band_bottom_percent": {"C 2p": 69, "O 2p": 1, "the rest": 29}, "shares_of_the_highest_filled_state_percent": {"C 2p": 59, "Ag 4d": 30, "O 2p": 10, "the rest": 1}, "shares_of_the_lowest_empty_state_percent": {"C 2p": 69, "H 1s": 1, "O 2p": 1, "the rest": 29}}, "structure": {"cell": {"a": 7.779, "b": 7.714, "c": 11.773}, "sites": [["Ag", "4c", 0, 0.0291, 0.25], ["H", "8e", 0.319, 0, 0], ["H", "16h", 0.1602, 0.2139, 0.6164], ["C", "8e", 0.1798, 0, 0], ["C", "16h", 0.0904, 0.1169, 0.5682], ["O", "8f", 0, 0.3329, 0.15], ["O", "8g", 0.1515, 0.5533, 0.25], ["Cl", "4c", 0, 0.4439, 0.25]], "relaxed_in": "r²SCAN+rVV10", "starting_structure": "a measured one from the Crystallography Open Database"}, "ground_state": {"method": "r²SCAN+rVV10", "program": "our DFT code", "energy_above_hull_meV_per_atom": 669, "magnetic_order": "none"}, "run_times": {"this_property": ["Our DFT code, r²SCAN+rVV10 single point with density of states (36 atoms, 75 k-points, 500-point k-mesh for the density of states): 38 s on 16 vCPUs (AMD EPYC)."]}}